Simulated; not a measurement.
{"formula": "Ba(BrO3)2", "space_group": "C2/c", "property": "band gap under pressure", "method": {"name": "r²SCAN, from cells of slightly less and more volume with the shape and atoms relaxed, at 0 K", "program": "dft", "known_error": "In our tests of r²SCAN on nine mostly stiff crystals without moments, the gap's dE/d ln V was on average 1.0 eV from the measured one and its dE/dP 7 meV per GPa, though a soft crystal's error per GPa can be many times that."}, "notes": ["The remaining notes are on the crystal's structure and ground state.", "The gap in r²SCAN is typically 20 to 30% too narrow, by our tests."], "caution": "Some of these results are doubtful; see the notes after them.", "values": {"gap_slope_with_pressure_meV_per_GPa": null, "gap_slope_with_log_volume_eV": null, "least_direct_gap_slope_with_log_volume_eV": 0.97, "hydrostatic_bulk_modulus_GPa": 17.6}, "structure": {"cell": {"a": 12.352, "b": 7.994, "c": 8.582, "beta": 129.47}, "sites": [["Ba", "4e", 0, 0.1473, 0.25], ["Br", "8f", 0.1908, 0.4864, 0.6863], ["O", "8f", 0.0975, 0.3397, 0.087], ["O", "8f", 0.1435, 0.052, 0.6505], ["O", "8f", 0.1894, 0.4055, 0.5059]], "relaxed_in": "r²SCAN", "starting_structure": "a measured one from the Crystallography Open Database"}, "ground_state": {"method": "r²SCAN", "program": "dft", "energy_above_hull_meV_per_atom": 119, "band_gap_eV": 4.88, "magnetic_order": "none"}, "notes_on_the_results": {"notes": ["With 2% less and more volume (steps of 0.02 in ln V), and the shape and atoms relaxed, the pressure changes by +0.36 and −0.35 GPa, which is a bulk modulus of 17.6 GPa. Each 1% of volume changes a by −0.08%, b by 0.91% and c by −0.07%, and the angles too.", "The r²SCAN gap changes by −32 meV when squeezed and by +19 meV when stretched. Those make no single slope, as the bottom of the conduction bands moves to another k-point when stretched. The squeezed side alone gives a dE/d ln V of 1.61 eV and the stretched side 0.94, and neither counts as a result.", "The least direct gap changes by −19 meV when squeezed and by +20 meV when stretched, so its dE/d ln V is 0.97 eV and its dE/dP is −55.1 meV per GPa.", "A slope of under 1 eV in the volume is within the method's error, so even its sign is unsure."]}, "run_times": {"this_property": ["r²SCAN relaxation in a fixed cell, 7 runs (18 atoms, 5×5×5 k-mesh): from 12 s (2 steps) to 27 s (6 steps) on 16 vCPUs (AMD EPYC), summing to 2.1 min.", "r²SCAN single point with band energies, 3 runs (18 atoms): from 6 s (32 k-points, bands at 29 k-points) to 9 s (3×3×3 k-mesh, bands at 52 k-points) on 16 vCPUs (AMD EPYC), summing to 23 s.", "Together these used 40 vCPU-minutes."]}}